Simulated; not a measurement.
{"formula": "Ba2LaS3", "space_group": "C2/m", "property": "band gap", "method": {"name": "HSE06, without phonons or spin–orbit coupling", "program": "dft", "known_error": "In our tests HSE06 closed several narrow gaps, of up to 0.3 eV, and an optical one of 0.75 eV. A zero can also be false where the real crystal has a lower symmetry."}, "notes": ["The calculation keeps the crystal's symmetry, so it could miss a gap that needs orbitals or charges to order, or atoms to pair."], "values": {"band_gap_eV": 0.0}, "structure": {"cell": {"a": 7.55, "b": 13.066, "c": 7.619, "beta": 109.29}, "sites": [["Ba", "2a", 0, 0, 0], ["Ba", "2d", 0, 0.5, 0.5], ["Ba", "4g", 0, 0.337, 0], ["La", "4h", 0, 0.1672, 0.5], ["S", "4i", 0.2274, 0, 0.729], ["S", "8j", 0.2477, 0.1746, 0.2675]], "relaxed_in": "r²SCAN+rVV10", "starting_structure": "a calculated one from the Alexandria database"}, "ground_state": {"method": "r²SCAN+rVV10", "program": "dft", "energy_above_hull_meV_per_atom": 31, "band_gap_eV": 0.0, "magnetic_order": "none"}, "run_times": {"this_property": ["HSE06 single point with band energies (12 atoms, 36 k-points, bands at 9 k-points): 23 s on 16 vCPUs (AMD EPYC)."]}}